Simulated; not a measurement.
{"formula": "Sr4FeSbO8", "space_group": "Cmmm", "property": "surface energy and band edges", "of": {"face": "(0 0 1)", "terminations": ["half a plane of O, with Sr2SbO2 at 1.38 Å beneath it as cut", "half a plane of O, with Sr2FeO2 at 1.43 Å beneath it as cut"]}, "method": {"name": "r²SCAN+U (U = 2.5 eV on Fe) on a slab, with HSE06 for the band edges that are marked so", "program": "dft"}, "notes": ["The cut leaves half of one plane on each side, and a face that ends in a whole plane can have very different values.", "The cut breaks 22.7 Sr–O (2.68 to 2.81 Å), 2.8 Fe–O (2.01 Å) and 2.8 Sb–O (1.96 Å) bonds per nm², for the two new faces together.", "The slab's two sides differ, so its energy and stress are their means, and any pair of numbers is in the order of the terminations.", "With a U, the d or f electrons at a face may have several states, and no other was sought.", "The slab is bare and stoichiometric. A learned potential (PET-OMat) chose its cut and starting positions, from which r²SCAN+U relaxed it, with its middle held.", "The values leave out spin–orbit coupling.", "The remaining notes are on the crystal's structure and ground state.", "In our tests on oxides, the gap in r²SCAN with a U missed measured ones by 0.5 eV on average, and was about as often too wide as too narrow.", "r²SCAN+U can choose the wrong magnetic order, or give one to a crystal that really has none."], "caution": "Some of these results are doubtful; see the notes after them.", "structure": {"cell": {"a": 5.604, "b": 12.591, "c": 5.602}, "sites": [["Sr", "4i", 0, 0.3529, 0], ["Sr", "4j", 0, 0.1445, 0.5], ["Fe", "2a", 0, 0, 0], ["Sb", "2c", 0.5, 0, 0.5], ["O", "4i", 0, 0.161, 0], ["O", "4j", 0, 0.3404, 0.5], ["O", "8o", 0.2523, 0, 0.2543]], "relaxed_in": "r²SCAN+U (U = 2.5 eV on Fe)", "starting_structure": "a guess, made by putting other elements into another crystal's structure, and relaxing or resizing it with learned potentials", "slab": {"atoms": 84, "thickness_A": 16.8, "surface_cell": {"a": 6.89, "b": 10.5, "gamma": 77.2}}}, "values": {"mean_surface_energy_J_per_m2": null, "ionisation_energy_eV": null, "electron_affinity_eV": null}, "ground_state": {"method": "r²SCAN+U", "program": "dft", "energy_above_hull_meV_per_atom": 0, "magnetic_order": "antiferromagnetic"}, "notes_on_the_results": {"notes": ["The slab, or the cell that it's set against, may not have kept the crystal's state of spins and orbitals, since the slab has under a quarter of that cell's gap. So its figures are unreliable, and none is given as a value."], "on_the_method": {"known_error": "None applies, since it gives no value."}}, "run_times": {"this_property": ["The learned potential PET-OMat, first guess at the structure, which DFT may not use (28 atoms): 12 s on 4 vCPUs (AMD EPYC).", "The learned potential PET-OMat, screening and relaxations of candidate slabs, 4 runs: from 70 s (at most 96 atoms, 1 face) to 8.8 min (at most 200 atoms, 7 faces) on 16 vCPUs (AMD EPYC), summing to 16 min.", "r²SCAN+U relaxation in a fixed cell, 6 runs (spin-polarised, cell with vacuum): from 32 s (56 atoms, 9 k-points, 4 steps) to 9.6 min (56 atoms, 6 k-points, 25 steps) on 16 vCPUs, summing to 22 min.", "r²SCAN+U single point, 16 runs (spin-polarised): from 15 s (28 atoms, 45 k-points) to 12 min (84 atoms, 48 k-points, cell with vacuum) on 16 vCPUs, summing to 31 min.", "r²SCAN+U single point with band energies, 3 runs (84 atoms, spin-polarised, cell with vacuum): from 2.3 min (9 k-points, bands at 13 k-points) to 6.8 min (15 k-points, bands at 17 k-points) on 16 vCPUs (Intel Xeon), summing to 15 min.", "r²SCAN+U single point with band energies (28 atoms, 18 k-points, bands at 1 k-point, spin-polarised): 12 s on 4 vCPUs (AMD EPYC).", "HSE06 single point with band energies (28 atoms, 18 k-points, bands at 3 k-points, spin-polarised): 47 s on 16 vCPUs (Intel Xeon).", "HSE06 single point, 3 runs (56 atoms, spin-polarised, cell with vacuum): from 3.0 min (4 k-points) to 4.7 min (6 k-points) on 16 vCPUs, summing to 12 min.", "Together these used 26 vCPU-hours.", "These runs were for 3 cuts of its faces together."]}}